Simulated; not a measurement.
{"formula": "Pb5O4(SO4)", "space_group": "P2_1/c", "property": "point defect", "of": {"defect": "interstitial Li"}, "method": {"name": "r²SCAN supercell at one k-point, searched from several starting structures in PBEsol, corrected for its size, and set against HSE06's band edges", "program": "VASP 6.6.1, with our DFT code for the band edges and the permittivity, and pydefect 0.10.1 for the correction"}, "notes": ["Charges from +1 to −1 were calculated, in a supercell of 112 atoms whose images lie 13.6 Å apart. There, at one mean-value k-point, away from Γ, VASP relaxed six defect structures with PBEsol, and then, with r²SCAN, the best at each charge that the defect held. A relaxation stops, often at its first step in the second functional, once it is predicted to gain under 4 meV more in the first or 8 meV in the second, and that gain is counted. One that runs out of steps may have up to 50 meV left. The size correction (after Kumagai and Oba) uses a static permittivity of 14 to 22 by axis.", "The band edges are HSE06's, by our DFT code, 3.4 eV apart. Aligned by the mean electrostatic potential, HSE06's valence-band top lies 0.39 eV below r²SCAN's, and its conduction-band bottom 0.16 eV above r²SCAN's, whose gap is 2.89 eV with the supercell's settings. These values leave out spin–orbit coupling, which narrows the ground state's gap by 0.13 eV. Unless it is said below, a deep level stays put while those edges move, so its depth changes by that edge's shift.", "Only its likeliest places were calculated, so a lower one may have been missed. Only the nearest neighbours are listed, so longer bonds may be left out.", "The remaining notes are on the crystal's structure and ground state.", "The gap in r²SCAN is typically 20 to 30% too narrow, by our tests.", "With spin–orbit coupling a gap in r²SCAN is usually too narrow, so it needn't be nearer the real one than the gap without."], "caution": "Some of these results are doubtful; see the notes after them.", "structure": {"cell": {"a": 7.324, "b": 11.988, "c": 11.62, "beta": 91.23}, "sites": [["Pb", "4e", 0.1039, 0.2382, 0.3824], ["Pb", "4e", 0.1226, 0.5901, 0.8925], ["Pb", "4e", 0.1363, 0.5856, 0.3804], ["Pb", "4e", 0.3764, 0.7484, 0.6184], ["Pb", "4e", 0.3772, 0.0618, 0.6156], ["S", "4e", 0.3579, 0.0988, 0.1527], ["O", "4e", 0.1331, 0.7325, 0.4929], ["O", "4e", 0.1319, 0.0841, 0.4902], ["O", "4e", 0.1422, 0.668, 0.2107], ["O", "4e", 0.2025, 0.1757, 0.1259], ["O", "4e", 0.3244, -0.0104, 0.0993], ["O", "4e", 0.3741, 0.0863, 0.2808], ["O", "4e", 0.3904, 0.5946, 0.005], ["O", "4e", 0.4709, 0.6514, 0.3887]], "relaxed_in": "r²SCAN", "starting_structure": "a measured one from the Crystallography Open Database"}, "values": {"stable_charges": null, "transition_levels": null, "formation_energy_with_fermi_level_at_valence_band_top_eV": null, "formation_energy_with_fermi_level_in_mid_gap_eV": null}, "ground_state": {"method": "r²SCAN", "program": "our DFT code", "energy_above_hull_meV_per_atom": 0, "magnetic_order": "none"}, "notes_on_the_results": {"notes": ["The defect's levels aren't settled, since at a charge of −1 the whole cell rearranged. Started from the same rearrangement, the perfect supercell gains nothing that matters in PBEsol, so the rearrangement is the defect's own, and reaches too far for this cell.", "The study goes on without counting those runs of the defect, so none of the numbers below is settled. That leaves no calculated state at a charge of −1, though one there may be stable. It may lie far lower, so any formation energy below may be far too high, and any charge beyond those that were calculated is a guess. As the Fermi level rises through the gap, the defect's charge goes from +1 to 0. (+1/0) is shallow: no deeper state of its electron was found, and a hydrogen-like model with a calculated band mass of 0.69 free-electron masses binds it by roughly 0.033 eV.", "At a charge of +1, it has 4 O at 1.92 to 2.02 Å.", "Formation energy, not settled: 0.24 eV with the Fermi level in mid-gap (−1.48 eV at the valence-band top and 1.93 eV at the conduction-band bottom), under the conditions of growth that favour the defect most, with a chemical potential, counted from the element at 0 K, of −2.44 eV for Li, in equilibrium with solid PbO from the Materials Project, solid PbS from the Materials Project and solid Li₂SO₄ from the Materials Project. Where the energy is below zero, the defect would form until it had moved the Fermi level.", "At a charge of −1 at least one starting structure didn't settle, or rearranged the whole cell, and is left out.", "The remaining notes are on the crystal's structure and ground state.", "The ground state's band edges weren't searched for again with spin–orbit coupling, so its gap with that may be too wide."], "on_the_method": {"known_error": "This sort of defect wasn't checked systematically, but donors' levels deeper than 0.1 eV were 0.4 eV from measured ones on average, and anion vacancies' 0.6 eV; formation energies were 0.5 eV off for Schottky and Frenkel pairs, nearly all in halides, and a like calculation of neutral oxygen vacancies was 0.8 eV off."}}, "run_times": {"this_property": ["Our DFT code, r²SCAN single point, 2 runs (56 atoms): 18 s (8 k-points) and 55 s (40 k-points) on 16 vCPUs (Intel Xeon).", "Our DFT code, HSE06 single point with band energies (56 atoms, 6 k-points, bands at 1 k-point): 5.1 min on 32 vCPUs (Intel Xeon).", "Our DFT code, r²SCAN single point with band energies (56 atoms, 24 k-points, bands at 4 k-points): 36 s on 16 vCPUs (Intel Xeon).", "Our DFT code, r²SCAN DFPT Γ-point phonons, permittivity and Born charges with their ground state (56 atoms, 16 k-points, further k-points of its own for the field's response): 11 min on 16 vCPUs (Intel Xeon).", "pydefect, finite-size charge corrections, 7 runs: 2 to 4 s each on 4 vCPUs, summing to 18 s.", "Its runs, timed or not, include those on the perfect crystal, and any on an element, but not those behind its hull of competing phases."]}}